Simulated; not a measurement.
{"formula": "TlCu2NbS4", "space_group": "Ama2", "property": "relaxed structure and formation energy", "method": {"name": "r²SCAN", "program": "our DFT code", "known_error": "On compounds other than oxides and halides in our tests, it missed measured formation enthalpies by 0.06 eV per atom and volumes by 1.6% on average. Its competing phases and elements may have used any of our builds. Put on one zero, their energies agreed within 0.13 meV per atom in nine of ten, but about one magnetic run in fifty ended in another state."}, "notes": ["A learned potential took the relaxation's first steps, and DFT finished it. No distortion of lower symmetry was looked for, except any that an order of spins or orbitals brings, so the crystal may be unstable against one.", "The values with spin–orbit coupling rest on a further run, with no atom moved. All the others leave it out. In our tests on six compounds, our DFT code and VASP differed by 0.01 eV per atom on average in the coupling's effect on the formation energy.", "The hull is built from a list of measured and predicted phases of these elements, in the same method. Most of those were relaxed by a learned potential and then loosely by DFT, which in a few left the potential's cell as it was.", "In our tests the cohesive energies of 22 transition metals missed by 0.4 eV per atom on average, and a compound carries its elements' errors in proportion.", "Without spin–orbit coupling, which lowers free atoms of Tl, Pb, Bi and Po, the cohesive energy is too high.", "A label such as Cu1 counts that element's sites, in the structure's order.", "The formation energy is relative to hcp Tl, fcc Cu, bcc Nb and orthorhombic S₈.", "Our list of phases has no other structure of this formula, so none was compared.", "r²SCAN puts Cu's and Ag's filled d levels too high, so such a compound's gap is typically 0.6 to 1.1 eV too narrow, and can close.", "With spin–orbit coupling a gap in r²SCAN is usually too narrow, so it needn't be nearer the real one than the gap without."], "structure": {"cell": {"a": 7.394, "b": 18.354, "c": 5.517}, "sites": [["Tl", "4b", 0.25, 0.1814, 0], ["Cu", "4a", 0, 0, 0.2321], ["Cu", "4b", 0.25, 0.3948, 0.2132], ["Nb", "4b", 0.25, 0.388, 0.713], ["S", "4b", 0.25, 0.2908, 0.4541], ["S", "4b", 0.25, 0.4933, 0.477], ["S", "8c", 0.0009, 0.1055, 0.4594]], "relaxed_in": "r²SCAN", "before_relaxation": {"source": "a guess, made by putting other elements into another crystal's structure, and relaxing or resizing it with learned potentials", "space_group": "Ama2", "cell": {"a": 7.397, "b": 18.475, "c": 5.485}, "sites": [["Tl", "4b", 0.25, 0.1844, 0], ["Cu", "4a", 0, 0, 0.2443], ["Cu", "4b", 0.25, 0.3949, 0.2205], ["Nb", "4b", 0.25, 0.3882, 0.7209], ["S", "4b", 0.25, 0.2912, 0.461], ["S", "4b", 0.25, 0.493, 0.4856], ["S", "8c", 0.0019, 0.1058, 0.468]]}}, "values": {"formation_energy_eV_per_atom": -0.754, "energy_above_hull_meV_per_atom": 0, "cohesive_energy_eV_per_atom": 4.27, "band_gap_eV": 1.77, "gap_is_direct": false, "least_direct_gap_eV": 1.81, "density_g_per_cm3": 4.9, "volume_Å3_per_atom": 23.4, "magnetic_order": "none", "formation_energy_with_spin_orbit_eV_per_atom": -0.731, "band_gap_with_spin_orbit_eV": 1.62, "least_direct_gap_with_spin_orbit_eV": 1.64, "dimensions_of_bonding": 3, "is_polar": true, "nearest_neighbours_Å": {"Nb–S": 2.29, "Cu–S": 2.31, "Tl–S": 3.21}, "neighbours": {"Tl": "9 S at 3.21 to 3.77 Å [2 more S at 4.33 Å]", "Cu1 and Cu2": "4 S at 2.31 to 2.33 Å and 2 Nb at 2.76 to 2.77 Å [CuS₄ tetrahedron, angles 106 to 114°]", "Nb": "4 S (1 at 2.29, 2 at 2.30 and 1 at 2.33 Å) and 4 Cu (2 at 2.76 and 2 at 2.77 Å) [NbS₄ tetrahedron, angles 107 to 114°]", "S1": "1 Nb at 2.29 Å, 1 Cu at 2.33 Å (Nb–S–Cu 74°) and 4 Tl (1 at 3.21, 1 at 3.62 and 2 at 3.74 Å)", "S2": "3 Cu (1 at 2.32 and 2 at 2.33 Å), 1 Nb at 2.33 Å and 1 Tl at 3.45 Å", "S3": "1 Nb at 2.30 Å, 2 Cu at 2.31 and 2.32 Å and 2 Tl at 3.43 and 3.77 Å"}, "shortest_distances_of_other_pairs_Å": {"Cu–Cu": 3.7}, "lowest_mixture_of_other_formulas": [{"formula": "Tl3Cu3Nb2S8", "space_group": "C2", "share_of_atoms": 0.667, "formation_energy_eV_per_atom": -0.772, "structure_is_from": "OQMD"}, {"formula": "Cu3NbS4", "space_group": "P-43m", "share_of_atoms": 0.333, "formation_energy_eV_per_atom": -0.715, "structure_is_from": "the Materials Project"}], "energy_above_that_mixture_meV_per_atom": -1}, "notes_on_the_results": {"notes": ["Through its 9 S, Tl shares faces with 2 Tl, edges with 4 Tl, 4 Cu and 2 Nb, and corners with 2 Tl, 7 Cu and 5 Nb. Through its 4 S, Cu1 shares edges with 2 Tl and 2 Nb, and corners with 2 Tl and 6 Cu (Cu–S–Cu 105 to 115°). Through its 4 S, Cu2 shares edges with 2 Tl and 2 Nb, and corners with 5 Tl and 4 Cu (Cu–S–Cu 109 to 115°). Through its 4 S, Nb shares edges with 2 Tl and 4 Cu, and corners with 5 Tl.", "The relaxed crystal is itself among the listed phases, one built by analogy with a form of TlCu₂TaS₄.", "No moments survive from a start with parallel spins.", "The band gap is indirect, from the zone-boundary point k = (0, 1, 0) to the zone-boundary point k = (0, 0.5, 0.5). The least direct gap lies at the zone-boundary point k = (0, 0.5, 0.5). Here k is in the reciprocal axes of the conventional cell."]}, "run_times": {"relaxation_and_ground_state": ["The learned potential PET-MAD, first guess at the structure, which DFT may not use (16 atoms): 12 s on 4 vCPUs (AMD EPYC).", "Our DFT code, r²SCAN single point, 2 runs (16 atoms, 24 k-points): 21 s and 40 s (spin-polarised) on 4 vCPUs (Intel Xeon).", "Our DFT code, r²SCAN relaxation (16 atoms, 24 k-points, 7 steps): 43 s on 4 vCPUs (Intel Xeon).", "Our DFT code, r²SCAN relaxation (16 atoms, 135 k-points, 2 steps): 10 s on 16 vCPUs (AMD EPYC).", "Our DFT code, r²SCAN single point with band energies (16 atoms, 24 k-points, bands at 50 k-points): 10 s on 16 vCPUs (AMD EPYC).", "Our DFT code, r²SCAN single point with band energies, 2 runs (16 atoms, 24 k-points): 31 s (bands at 7 k-points) and 33 s (bands at 25 k-points) on 4 vCPUs (Intel Xeon).", "Our DFT code, r²SCAN+SOC single point with band energies, 2 runs (16 atoms, 24 k-points): 18 s (with a search for the band edges over many further k-points) and 28 s (bands at 11 k-points) on 16 vCPUs.", "Together these used 30 vCPU-minutes."]}}